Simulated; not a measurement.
{"formula": "SnGeSi2", "space_group": "I-42d", "property": "band gap", "method": {"name": "HSE06, without phonons or spin–orbit coupling, but for the values that name the coupling", "program": "dft", "known_error": "In our tests on 150 semiconductors to which it gave 1 to 4 eV, HSE06 missed the measured gap by 0.3 eV on average, and was up to about 1 eV too narrow in ionic ones."}, "notes": ["HSE06's band edges were sought on its k-mesh, at points where the ground state's bands lie at or near their edges, and where its own levels pointed to a narrower gap. So a place that symmetry doesn't fix is usually taken from those bands, and is only rough.", "The change that spin–orbit coupling makes to the gap is from HSE06 made self-consistent with it.", "In our tests on 16 gaps under 4 eV, HSE06 with the coupling was 0.2 eV narrower than measured on average, and it can be 1 eV narrower in an ionic crystal.", "Coordinates of k are in the reciprocal axes of the conventional cell."], "structure": {"cell": {"a": 5.788, "c": 11.509}, "sites": [["Sn", "4a", 0, 0, 0], ["Ge", "4b", 0, 0, 0.5], ["Si", "8d", 0.2765, 0.25, 0.125]], "relaxed_in": "r²SCAN", "starting_structure": "a calculated one from the Alexandria database"}, "values": {"band_gap_eV": 1.05, "gap_type": "indirect", "valence_top_at": "Γ", "conduction_bottom_at": "near k = (0, 0, 0.36)", "least_direct_gap_eV": 1.2, "least_direct_gap_at": "near k = (0, 0, 0.07)", "band_gap_with_spin_orbit_eV": 0.97, "least_direct_gap_with_spin_orbit_eV": 1.12}, "ground_state": {"method": "r²SCAN", "program": "dft", "energy_above_hull_meV_per_atom": 99, "band_gap_eV": 0.74, "band_gap_with_spin_orbit_eV": 0.67, "magnetic_order": "none"}, "notes_on_the_results": {"notes": ["At their nearest, the two edges' k-points lie 0.20 Å⁻¹ apart."]}, "run_times": {"this_property": ["HSE06 single point with band energies, 2 runs (8 atoms): 10 s (16 k-points, bands at 2 k-points) and 25 s (75 k-points, bands at 6 k-points) on 16 vCPUs (AMD EPYC).", "HSE06+SOC single point with band energies (8 atoms, 16 k-points, bands at 2 k-points): 41 s on 16 vCPUs (AMD EPYC).", "Together these used 20 vCPU-minutes."]}}